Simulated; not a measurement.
{"formula": "Bi2Si3O9", "space_group": "P6_3/m", "property": "point defect", "of": {"defect": "interstitial H"}, "method": {"name": "DD-RSH-CAM supercell at one k-point, with the atoms held where r²SCAN left them after a search in PBEsol, and corrected for its size", "program": "VASP 6.6.1, with our DFT code for the band gap and the permittivities, and pydefect 0.10.1 for the correction", "known_error": "Hydrogen's levels were 0.13 eV from measured ones on average in eight semiconductors, though in wide gaps it came out deep where a shallow state is also seen."}, "notes": ["Charges from +1 to −1 were calculated, in a supercell of 84 atoms whose images lie 9.5 Å apart. There, at one mean-value k-point, away from Γ, VASP relaxed twelve defect structures with PBEsol, and then, with r²SCAN, the best at each charge that the defect held. A relaxation stops, often at its first step in the second functional, once it is predicted to gain under 4 meV more in the first or 8 meV in the second, and that gain is counted. One that runs out of steps may have up to 50 meV left. The size correction (after Kumagai and Oba) uses a static permittivity of 7.3 to 11.1 by axis.", "VASP then ran DD-RSH-CAM on four of the defect's structures and on the perfect cell, with the atoms held. Those are the states that were stable in r²SCAN or might become so, and the hybrid hasn't tested any other charge. The valence-band top is the perfect cell's highest level, moved by r²SCAN's step from its k-point to the true top, and the gap of 6.6 eV is DD-RSH-CAM's by our DFT code. These values leave out spin–orbit coupling, which narrows the ground state's gap by 0.31 eV. DD-RSH-CAM's share of exact exchange falls from 100% at short range to 30% at long range, which is the inverse of the crystal's electronic permittivity, and is half way between at 0.4 Å.", "Only its likeliest places were calculated, so a lower one may have been missed. Only the nearest neighbours are listed, so longer bonds may be left out.", "In our tests on nine oxides of Zn, Cd or main-group metals, DD-RSH-CAM's gap was always wider than the measured one, by 0.7 eV on average. So this gap may be too wide, and levels may lie nearer one edge or both than is given.", "The remaining notes are on the crystal's structure and ground state.", "With spin–orbit coupling a gap in r²SCAN is usually too narrow, so it needn't be nearer the real one than the gap without."], "caution": "Some of these results are doubtful; see the notes after them.", "structure": {"cell": {"a": 6.844, "c": 9.51}, "sites": [["Bi", "4f", "1/3", "2/3", 0.0252], ["Si", "6h", 0.2793, 0.0653, 0.25], ["O", "6h", 0.0565, 0.8102, 0.25], ["O", "12i", 0.0787, 0.6632, 0.6086]], "relaxed_in": "r²SCAN", "starting_structure": "a calculated one from the Materials Project"}, "values": {"host_band_gap_eV": 6.63, "stable_charges": [1, -1], "transition_levels": [{"charges": "+1/-1", "above_valence_band_eV": 4.79, "below_conduction_band_eV": 1.85}]}, "ground_state": {"method": "r²SCAN", "program": "our DFT code", "energy_above_hull_meV_per_atom": 3, "magnetic_order": "none"}, "notes_on_the_results": {"notes": ["As the Fermi level rises through the gap, the defect's charge goes from +1 to −1. (+1/−1) lies 4.79 eV above the valence-band top and 1.85 eV below the conduction-band bottom. It takes more than one electron at once (negative U), and there the charge 0 lies 0.47 eV higher.", "Counting from the valence-band top, the study from r²SCAN's energies, in HSE06's gap of 5.1 eV, has (+1/−1) at 3.55 eV. That puts (+1/−1) 1.54 eV below HSE06's conduction-band bottom.", "At a charge of +1, it has 1 O at 0.98 Å. At a charge of −1, it has 2 Bi at 2.10 Å.", "At a charge of 0, DD-RSH-CAM leaves a force of 0.7 eV/Å, net of any in the perfect cell, on an atom of a localised state that misses being stable by 0.47 eV, so that state might gain up to some tenths of an eV by relaxing.", "The remaining notes are on the crystal's structure and ground state.", "Without spin–orbit coupling, a wide gap in r²SCAN of an oxide of Bi is typically within about 10% of the measured edge of absorption."]}, "run_times": {"this_property": ["Our DFT code, r²SCAN DFPT permittivity and Born charges with their ground state (28 atoms, 48 k-points, further k-points of its own for the field's response): 19 s on 16 vCPUs (AMD EPYC).", "Our DFT code, RPA@r²SCAN dielectric matrix at one q-point with its ground state (28 atoms, 4 k-points, 1,609 empty bands, 150 eV screening cutoff): 52 s on 16 vCPUs (AMD EPYC).", "Our DFT code, DD-RSH-CAM single point (28 atoms, 18 k-points): 55 s on 16 vCPUs (AMD EPYC).", "Our DFT code, r²SCAN single point (28 atoms, 48 k-points): 11 s on 4 vCPUs (AMD EPYC).", "Our DFT code, r²SCAN single point (28 atoms, 144 k-points): 8 s on 16 vCPUs (AMD EPYC).", "Our DFT code, HSE06 single point (28 atoms, 18 k-points): 41 s on 16 vCPUs (AMD EPYC).", "Our DFT code, r²SCAN single point with band energies (28 atoms, 75 k-points, bands at 4 k-points): 20 s on 4 vCPUs (AMD EPYC).", "Our DFT code, r²SCAN DFPT Γ-point phonons, permittivity and Born charges with their ground state (28 atoms, 48 k-points, further k-points of its own for the field's response): 85 s on 16 vCPUs (Intel Xeon).", "pydefect, finite-size charge corrections, 20 runs: 2 to 4 s each on 4 vCPUs, summing to 47 s.", "Its runs, timed or not, include those on the perfect crystal, and the semilocal search for the defect's structures."]}}